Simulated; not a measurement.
{"formula": "K3Fe(PO4)2", "space_group": "P-3m1", "property": "magnetocrystalline anisotropy and orbital moments", "method": {"name": "r²SCAN with spin–orbit coupling, in the projected form, by second variation", "program": "dft", "known_error": "On insulators with first-row d³ or high-spin d⁵ ions in our tests, it missed the measured anisotropy by up to 0.35 meV per magnetic atom. On eight of those in the DFT code, second variation missed by up to 0.13 meV, which was half of that crystal's measured value, and gave the wrong sign for one with a tiny anisotropy. r²SCAN has no unique form for spins that can tilt. On 60 random magnets with small cells, in the DFT code but with older PAW data and coarser k-meshes, the spin–orbit part in its multicollinear form, which we trust less, differed from the projected form's by a median of 21%, and had the other sign for 6. In the projected form, second variation came within 10% of self-consistent runs for 56 of the 58 of those that had both."}, "notes": ["These values belong to the calculated collinear order, which may well not be the real one, and another order would have others.", "The anisotropy is for 0 K, and includes the dipolar energy. We haven't tested the orbital moments against measurements.", "An element's sites are numbered as they come in the structure.", "The remaining notes are on the crystal's structure and ground state.", "In our tests on oxides, the gap in r²SCAN with a U missed measured ones by 0.5 eV on average, and was about as often too wide as too narrow.", "r²SCAN+U can choose the wrong magnetic order, or give one to a crystal that really has none."], "caution": "The crystal's structure or ground state is in some doubt; see the notes after the results.", "values": {"anisotropy_constant_MJ_per_m3": 0.023, "anisotropy_energy_meV_per_magnetic_atom": 0.027, "easy_axis": "a", "hard_axis": "[241]", "direction_is_clear_of_the_known_error": false, "orbital_moments_μB": {"spins along a": {"Fe": 0.014}, "spins along [−0.32 −0.65 1]": {"Fe": 0.015}}}, "structure": {"cell": {"a": 5.388, "c": 7.499}, "sites": [["K", "1a", 0, 0, 0], ["K", "2d", "1/3", "2/3", 0.2702], ["Fe", "1b", 0, 0, 0.5], ["P", "2d", "1/3", "2/3", 0.726], ["O", "2d", "1/3", "2/3", 0.9269], ["O", "6i", 0.1768, 0.8232, 0.6556]], "relaxed_in": "r²SCAN+U (U = 2.5 eV on Fe)", "starting_structure": "a calculated one, made by putting other elements into a structure from the Materials Project or the Crystallography Open Database and relaxing it with the learned potential PET-OMat"}, "ground_state": {"method": "r²SCAN+U", "program": "dft", "energy_above_hull_meV_per_atom": 11, "magnetic_order": "antiferromagnetic"}, "notes_on_the_results": {"notes": ["In the calculated order, spins are opposed in 2/3 of the Fe–Fe pairs at 5.39 Å and in all at 7.50 Å. The real crystal's pattern can be another.", "Spin–orbit coupling is added to the collinear state by second variation. In r²SCAN the spin moments within atomic spheres are Fe ±4.01, O2 ±0.08 μB. This calculation leaves out the U, so its moments and gap differ from the ground state's. Without spin–orbit coupling, and on a rough k-mesh, the gap is about 1.7 eV.", "The easiest direction comes out as a. Spins along [−0.32 −0.65 1] cost 0.0271 meV per magnetic atom more, and along [241], the hardest, 0.0463. The barrier between the first two is K = 0.0230 MJ/m³. K is less than semilocal functionals usually miss by in an insulator, so which direction is easier isn't settled. The order has less symmetry than the crystal, and this is for the domain whose spins are reversed by the shortest step along [110] and kept by that along a.", "In meV per magnetic atom, the energy along [−0.32 −0.65 1] less that along a is made of +0.0121 from spin–orbit coupling in second variation and +0.0150 from the dipolar fields between the atoms (without a sample's shape). Half the change in each element's spin–orbit energy is K +0.0004, Fe +0.0029, P +0.0013, O +0.0089. That splits what two elements cause together equally between them, and would add up to the first part if second order were exact.", "Orbital moments are means over a site's atoms, projected on orthogonalised (Löwdin) atomic orbitals, in second variation, and positive where parallel to the atom's spin.", "The dipolar part is summed over the spin density of the run without spin–orbit coupling. It leaves out each atom's field on itself, taking an atom to be all the points that lie nearest to it. With touching spheres as the atoms, it would be +0.0135 meV per magnetic atom, in place of +0.0150.", "In its projected form, r²SCAN sees the spin density only along the direction that is being tested, so a tilt of the spins away from that direction has no exchange field.", "The finest k-mesh has 288 points, with a smearing of 0.05 eV. The directions are compared by their free energies at that smearing. The PAW data and the cutoff, of 594 eV, are the defaults of the DFT code.", "The remaining notes are on the crystal's structure and ground state.", "The crystal lies 11 meV per atom above another structure of this formula, one built by analogy with a form of Na₃FeP₂O₈, in space group C2/c."]}, "run_times": {"this_property": ["r²SCAN single point (28 atoms, 36 k-points, spin-polarised): 76 s on 4 vCPUs (Intel Xeon).", "NumPy and SciPy, dipolar sum over the spin density: 48 s on 4 vCPUs (Intel Xeon).", "r²SCAN single point with force-theorem magnetic anisotropy, continued from the converged state, 2 runs (28 atoms, 36 k-points, spin-polarised): 4.5 min and 15 min (288-point k-mesh for the non-self-consistent bands) on 4 vCPUs (Intel Xeon).", "Together these used 86 vCPU-minutes."]}}